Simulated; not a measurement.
{"material": "amorphous Si₈₂Al₁₈ oxynitride with 74% N", "family": "silicate glasses and oxynitrides", "design": {"base": "Si", "second": "Al", "second_percent": 18, "third": null, "third_percent": 0, "fourth": null, "fourth_percent": 0, "nitrogen": 74}, "nominal_atomic_percent": {"Al": 7.52, "N": 43.09, "O": 15.14, "Si": 34.25}, "method": "One cell of this glass, which learned potentials quenched from the melt and DFT then relaxed. One cell's values scatter about the glass's. Springs kept the hot anions from pairing. So fast a quench leaves more disorder than a real glass has, and the composition may really crystallise or unmix. VASP then calculated the cells in r²SCAN+rVV10 at one k-point, without spin. A cell counts as relaxed if no force is over 0.15 eV/Å. A learned potential proposes how the ions follow a strain or a field, and directions in which it slides are pinned. That can leave one cell's modulus a fifth too high. The moduli are Voigt's averages, an upper bound. Neighbours are counted within 1.32 times the cation's usual distance to its three nearest anions, and their means are over the cations. The mean bond length averages each kind of bond's median. The formation energy is from the elements' crystals and molecules, whose runs had their own cutoff and k-meshes, with no correction. The electrons' responses are plain r²SCAN's. The spectrum is of independent electrons on a finer mesh, with the empty bands raised by HSE06's shift. Tauc's line is fitted where α is 30,000 to 200,000 per cm, and no gap is given where it ends well below the cells' lowest transitions. The index is at 633 nm, from ε∞ in a finite field, with that spectrum's dispersion.", "check_against_measurements": {"summary": "Against measurements on dense films and bulk glasses of oxides and oxynitrides, this method's mean error, and its root-mean-square error in a change, were: density 1% low and 5% (45 cases); Young's modulus 18% low and 21% (29 cases); index 1% high and 3% (34 cases); dielectric constant κ 3% low and 37% (76 cases); Tauc gap 13% low and 23% (31 cases, and 1 with no value). Over amorphous materials of all sorts, they were 1% high and 2% for 50 bond lengths, and 1% high and 13% for 53 coordination numbers. No formation energy or thermal conductivity was compared.", "properties": {"density": {"bar": "met", "least_change_taken_as_resolved": "12%"}, "Young's modulus": {"bar": "missed, with an error in a change of 21% (23% among films), against a bar of 11% and 64% for predicting no change", "least_change_taken_as_resolved": "26%"}, "refractive index": {"bar": "missed, with an error in a change of 4.1% among films, against a bar of 3.5% and 19% for predicting no change", "least_change_taken_as_resolved": "7%"}, "dielectric constant κ": {"bar": "missed, with an error in a change of 37% (45% among films), against a bar of 15% and 90% for predicting no change", "least_change_taken_as_resolved": "45%"}, "Tauc gap": {"bar": "missed, with an error in a change of 23%, against a bar of 9% and 39% for predicting no change", "least_change_taken_as_resolved": "26%"}, "mean bond length": {"bar": "missed, with an error in a change of 2.7% among films, against a bar of 2% and 22% for predicting no change", "least_change_taken_as_resolved": "4%"}, "mean coordination number": {"bar": "missed, with an error in a change of 13% (15% among films), against a bar of 10% and 69% for predicting no change", "least_change_taken_as_resolved": "17%"}}}, "atoms_in_the_cell": {"Al": 8, "N": 44, "O": 16, "Si": 35}, "density_g_per_cm3": 2.93, "youngs_modulus_gpa": 204.999, "mean_coordination": 3.977, "mean_bond_length_angstrom": 1.742, "formation_energy_ev_per_atom": -1.565, "static_dielectric_constant": 7.404, "refractive_index": 1.909, "tauc_gap_ev": 4.763, "bulk_modulus_gpa": 137.383, "shear_modulus_gpa": 81.914, "electronic_dielectric_constant": 3.554, "hse06_gap_between_levels_at_gamma_ev": 4.454, "failures": [], "structure_from_the_learned_potential": {"cubic_cell_side_angstrom": 10.562, "positions_angstrom": {"Al": [[7.37, 4.531, 2.155], [7.045, 2.679, 5.439], [8.401, 1.253, 3.189], [3.913, 6.895, 1.987], [1.199, 5.075, 3.218], [9.342, 0.884, 6.173], [7.727, 7.055, 5.995], [2.781, 1.645, 9.593]], "N": [[5.973, 6.623, 6.071], [2.245, 2.899, 5.76], [7.33, 10.502, 2.382], [6.154, 0.364, 7.734], [7.012, 2.427, 9.293], [7.574, 8.619, 7.081], [2.964, 5.089, 2.231], [0.134, 7.863, 5.707], [4.326, 2.207, 8.768], [2.541, 5.238, 10.071], [5.436, 1.562, 0.854], [9.06, 1.11, 7.946], [9.342, 8.534, 0.879], [4.713, 6.785, 0.254], [4.254, 4.649, 4.774], [0.23, 6.825, 2.671], [0.088, 4.794, 6.864], [8.116, 1.247, 4.949], [0.239, 10.421, 9.828], [8.754, 6.16, 4.69], [8.196, 3.894, 6.237], [7.274, 7.504, 9.821], [5.362, 9.438, 0.388], [2.804, 2.589, 0.722], [5.092, 9.202, 5.771], [3.0, 8.43, 1.796], [2.924, 10.376, 9.97], [3.422, 0.213, 2.227], [8.22, 3.28, 1.146], [4.131, 2.688, 3.292], [0.538, 0.424, 5.953], [10.495, 3.98, 4.266], [0.487, 4.24, 1.512], [7.82, 10.528, 10.142], [9.933, 2.419, 10.185], [8.482, 5.867, 1.424], [5.12, 8.202, 8.31], [8.906, 6.451, 7.459], [3.392, 0.665, 6.666], [1.387, 1.784, 8.295], [2.386, 9.394, 4.743], [1.775, 5.62, 4.871], [4.232, 7.124, 3.877], [5.27, 2.39, 5.946]], "O": [[5.7, 4.952, 2.387], [9.511, 8.569, 8.87], [0.819, 9.657, 2.596], [9.914, 1.646, 2.418], [6.908, 8.297, 4.343], [4.756, 5.517, 8.366], [9.21, 8.601, 3.46], [5.14, 4.118, 10.484], [3.457, 6.82, 6.498], [7.722, 3.742, 3.772], [8.677, 4.426, 9.021], [1.19, 6.725, 8.055], [1.653, 9.244, 7.57], [0.07, 6.244, 10.406], [1.785, 8.065, 9.978], [6.972, 7.884, 1.921]], "Si": [[8.01, 7.35, 0.787], [7.512, 0.904, 8.683], [7.527, 8.947, 2.999], [10.138, 5.734, 1.282], [10.465, 1.334, 8.997], [0.066, 6.538, 6.947], [9.333, 9.625, 10.11], [6.494, 0.111, 0.815], [3.647, 9.938, 5.683], [3.923, 1.785, 1.853], [5.571, 8.006, 9.988], [2.446, 9.551, 2.953], [9.897, 2.791, 1.299], [9.953, 7.208, 4.261], [1.8, 1.471, 6.676], [4.316, 5.407, 9.924], [6.036, 9.286, 7.267], [8.369, 3.167, 10.007], [1.062, 9.347, 6.016], [3.395, 6.085, 5.028], [3.914, 3.012, 5.067], [2.243, 4.184, 0.879], [10.394, 8.493, 2.166], [9.015, 4.675, 7.471], [8.219, 7.759, 8.39], [4.857, 6.765, 7.351], [1.059, 4.208, 5.561], [4.848, 1.48, 7.343], [5.441, 7.729, 4.872], [1.468, 6.525, 9.621], [1.652, 9.527, 9.253], [4.366, 4.383, 3.087], [8.924, 4.431, 4.743], [5.443, 2.588, 9.984], [3.675, 9.709, 0.808]]}}, "structure_relaxed_by_dft": {"cubic_cell_side_angstrom": 10.548, "positions_angstrom": {"Al": [[7.354, 4.52, 2.167], [7.035, 2.682, 5.41], [8.402, 1.233, 3.184], [3.891, 6.892, 1.975], [1.194, 5.065, 3.21], [9.33, 0.884, 6.164], [7.713, 7.056, 5.975], [2.781, 1.645, 9.584]], "N": [[5.96, 6.614, 6.06], [2.241, 2.904, 5.751], [7.323, 10.483, 2.378], [6.153, 0.374, 7.718], [7.009, 2.425, 9.288], [7.571, 8.611, 7.068], [2.953, 5.088, 2.225], [0.132, 7.864, 5.7], [4.322, 2.213, 8.758], [2.535, 5.211, 10.046], [5.421, 1.552, 0.848], [9.057, 1.115, 7.938], [9.325, 8.518, 0.882], [4.691, 6.771, 0.248], [4.228, 4.655, 4.765], [0.23, 6.818, 2.666], [0.086, 4.775, 6.861], [8.101, 1.24, 4.943], [0.242, 10.398, 9.818], [8.741, 6.161, 4.679], [8.18, 3.887, 6.236], [7.263, 7.483, 9.808], [5.35, 9.415, 0.393], [2.802, 2.58, 0.723], [5.094, 9.202, 5.752], [2.965, 8.42, 1.786], [2.923, 10.368, 9.954], [3.424, 0.212, 2.228], [8.213, 3.27, 1.165], [4.135, 2.689, 3.286], [0.543, 0.437, 5.947], [10.469, 3.987, 4.251], [0.494, 4.228, 1.511], [7.804, 10.5, 10.123], [9.916, 2.409, 10.18], [8.477, 5.848, 1.43], [5.117, 8.194, 8.297], [8.895, 6.438, 7.445], [3.394, 0.673, 6.659], [1.392, 1.781, 8.294], [2.386, 9.39, 4.736], [1.757, 5.629, 4.862], [4.224, 7.121, 3.861], [5.266, 2.401, 5.937]], "O": [[5.689, 4.952, 2.379], [9.507, 8.545, 8.862], [0.806, 9.655, 2.615], [9.919, 1.63, 2.422], [6.913, 8.267, 4.344], [4.742, 5.506, 8.346], [9.196, 8.593, 3.461], [5.142, 4.113, 10.469], [3.448, 6.837, 6.486], [7.678, 3.743, 3.791], [8.66, 4.428, 9.023], [1.194, 6.707, 8.034], [1.659, 9.233, 7.565], [0.076, 6.235, 10.39], [1.804, 8.044, 9.958], [6.96, 7.867, 1.923]], "Si": [[7.997, 7.328, 0.79], [7.511, 0.905, 8.673], [7.521, 8.932, 3.0], [10.129, 5.719, 1.275], [10.457, 1.329, 8.992], [0.069, 6.523, 6.928], [9.32, 9.607, 10.098], [6.485, 0.1, 0.816], [3.652, 9.941, 5.665], [3.925, 1.782, 1.85], [5.561, 7.986, 9.976], [2.437, 9.548, 2.954], [9.888, 2.778, 1.304], [9.955, 7.192, 4.255], [1.805, 1.477, 6.671], [4.305, 5.391, 9.904], [6.032, 9.283, 7.253], [8.36, 3.167, 10.008], [1.062, 9.344, 6.016], [3.377, 6.096, 5.019], [3.908, 3.014, 5.061], [2.241, 4.173, 0.875], [10.384, 8.486, 2.159], [9.0, 4.666, 7.468], [8.21, 7.745, 8.376], [4.848, 6.759, 7.338], [1.05, 4.203, 5.55], [4.845, 1.491, 7.33], [5.428, 7.724, 4.862], [1.473, 6.508, 9.598], [1.654, 9.509, 9.241], [4.358, 4.387, 3.081], [8.901, 4.432, 4.744], [5.443, 2.581, 9.973], [3.664, 9.693, 0.803]]}}, "run_times": ["melt and quench on the learned potential PET-MAD-S 1.6 (with VASP's single points, to correct its pressure), 6 runs (98 to 103 atoms): 6,496 to 8,122 s each on 4 vCPUs (AMD EPYC).", "r²SCAN+rVV10 relaxation in VASP, 6 runs (98 to 103 atoms): 198 to 329 s each on 16 vCPUs (AMD EPYC, Intel Xeon).", "r²SCAN response to a field in VASP, 4 runs (98 to 103 atoms): 433 to 1,147 s each on 16 vCPUs (AMD EPYC, Intel Xeon).", "r²SCAN+rVV10 force constants in VASP, 4 runs (98 to 103 atoms): 408 to 1,226 s each on 16 vCPUs (AMD EPYC).", "r²SCAN+rVV10 elastic constants in VASP, 6 runs (98 to 103 atoms): 571 to 1,103 s each on 16 vCPUs (AMD EPYC, Intel Xeon).", "HSE06 levels in VASP, 4 runs (98 to 103 atoms): 82 to 128 s each on 16 vCPUs (AMD EPYC, Intel Xeon).", "r²SCAN optical spectrum in VASP, 4 runs (98 to 103 atoms): 306 to 576 s each on 16 vCPUs (AMD EPYC, Intel Xeon)."]}